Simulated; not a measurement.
{"formula": "Ca4Pd3Au", "space_group": "P4/mmm", "property": "electric field gradients and quadrupole couplings", "method": {"name": "r²SCAN", "program": "our DFT code", "known_error": "These runs use's own PAW data, which differ from the ground state's."}, "notes": ["The gradients are for atoms at rest. Vzz is the tensor's principal value of largest size. A coupling is the size of eQVzz/h, for the isotope's tabulated quadrupole moment Q (Stone, IAEA, INDC(NDS)-0833, 2021). A site's number counts its element's sites in the structure's order.", "Spin–orbit coupling is left out, which can move the gradients at and beside Au. In our tests it moved some heavy elements' by next to nothing, and Bi's in Bi₂Se₃ by over half."], "caution": "Some of these results are doubtful; see the notes after them.", "values": {"sites": {"Ca": {"Vzz_1e21_V_per_m2": -0.26, "asymmetry": 0.8, "isotope": "43Ca", "quadrupole_coupling_size_MHz": 0.259, "highest_NQR_line_MHz": 0.052}, "Pd1": {"Vzz_1e21_V_per_m2": -0.43, "asymmetry": 0.0, "isotope": "105Pd", "quadrupole_coupling_size_MHz": 6.79, "highest_NQR_line_MHz": 2.04}, "Pd2": {"Vzz_1e21_V_per_m2": -2.07, "asymmetry": 0.0, "isotope": "105Pd", "quadrupole_coupling_size_MHz": 33.1, "highest_NQR_line_MHz": 9.92}, "Pd3": {"Vzz_1e21_V_per_m2": 1.6, "asymmetry": 0.0, "isotope": "105Pd", "quadrupole_coupling_size_MHz": 25.6, "highest_NQR_line_MHz": 7.68}, "Au": {"Vzz_1e21_V_per_m2": -0.23, "asymmetry": 0.0, "Vzz_axis": "along c", "isotope": "197Au", "quadrupole_coupling_size_MHz": 3.07, "highest_NQR_line_MHz": 1.53}}}, "structure": {"cell": {"a": 5, "c": 7.056}, "sites": [["Ca", "4i", 0, 0.5, 0.2446], ["Pd", "1a", 0, 0, 0], ["Pd", "1b", 0, 0, 0.5], ["Pd", "1c", 0.5, 0.5, 0], ["Au", "1d", 0.5, 0.5, 0.5]], "relaxed_in": "r²SCAN", "starting_structure": "a calculated one from the Alexandria database"}, "ground_state": {"method": "r²SCAN", "program": "our DFT code", "energy_above_hull_meV_per_atom": 20, "magnetic_order": "none"}, "notes_on_the_results": {"notes": ["At Au, a coarser mesh of k-points changes the gradient by 16%.", "By Löwdin's projections in our DFT code, Au's d orbitals hold 9.70 electrons, and dxy + dx²−y² − (dxz + dyz)/2 − dz² is 0.00, with z along the axis of Vzz. These counts move charge from anions to cations, so they compare only between sites with like neighbours, and to about 0.03 electron. A positive imbalance makes Vzz more positive, but uneven p orbitals, which aren't counted, often outweigh it.", "The gradient at Pd1, Pd2 and Pd3 is what is left of large parts that cancel. In our repeats of gradients over 0.3 × 10²¹ V/m² that passed our other checks, our DFT code's and VASP's sizes differed by over a quarter at 3 of 36 sites of Pd.", "The gradient at Au is less sure than the known error says. Those of linear gold(I) were 11 to 38% too small, and those of square-planar gold(III) up to 1.9 mm/s off, most of all where the measured one is near zero.", "At Ca, Pd1, Pd2 and Pd3, a coarser mesh of k-points may change the gradient by up to a quarter, or by 0.04 × 10²¹ V/m² where it is small.", "Where the asymmetry is near 1, Vzz's sign and axis say little.", "The remaining notes are on the crystal's structure and ground state.", "The crystal lies 20 meV per atom above another structure of this formula, one built by analogy with a form of Ca₄Pd₃Cu, in space group Pmm2."]}, "run_times": {"this_property": ["Our DFT code, r²SCAN single point with electric field gradients (8 atoms, 2,268 k-points): 56 s on 4 vCPUs (Intel Xeon).", "Our DFT code, r²SCAN single point with electric field gradients on a coarser k-mesh as a check (8 atoms, 1,134 k-points): 37 s on 4 vCPUs (Intel Xeon).", "Our DFT code, r²SCAN single point (8 atoms, 490 k-points): 23 s on 4 vCPUs (AMD EPYC).", "Together these used 7.7 vCPU-minutes."]}}